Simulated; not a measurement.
{"formula": "Ca4Au3Al", "space_group": "Pmm2", "property": "Mössbauer parameters", "of": {"nucleus": "197Au"}, "method": {"name": "r²SCAN", "program": "dft", "known_error": "Those of linear gold(I) were 11 to 38% too small, and those of square-planar gold(III) up to 1.9 mm/s off, most of all where the measured one is near zero."}, "notes": ["Spin–orbit coupling is left out, which can move the gradients at and beside Au. In our tests it moved some heavy elements' by next to nothing, and Bi's in Bi₂Se₃ by over half.", "The line was fitted to shifts from −1.47 to +2.45 mm/s, so one outside that range may be further off."], "values": {"sites": {"Au1": {"isomer_shift_mm_per_s": null, "quadrupole_splitting_mm_per_s": 1.52, "Vzz_1e21_V_per_m2": 13.7, "asymmetry": 0.53, "Vzz_axis": "along a"}, "Au2": {"isomer_shift_mm_per_s": null, "quadrupole_splitting_mm_per_s": 1.38, "Vzz_1e21_V_per_m2": 12.5, "asymmetry": 0.53, "Vzz_axis": "along a"}, "Au3": {"isomer_shift_mm_per_s": null, "quadrupole_splitting_mm_per_s": 3.07, "Vzz_1e21_V_per_m2": 26.8, "asymmetry": 0.7, "Vzz_axis": "along a"}}}, "structure": {"cell": {"a": 4.078, "b": 4.502, "c": 11.271}, "sites": [["Ca", "1a", 0, 0, 0], ["Ca", "1b", 0, 0.5, 0.2995], ["Ca", "1c", 0.5, 0, 0.5074], ["Ca", "1d", 0.5, 0.5, 0.7847], ["Au", "1a", 0, 0, 0.7269], ["Au", "1b", 0, 0.5, 0.5689], ["Au", "1c", 0.5, 0, 0.2103], ["Al", "1d", 0.5, 0.5, 0.087]], "relaxed_in": "r²SCAN", "starting_structure": "a calculated one from the Alexandria database"}, "ground_state": {"method": "r²SCAN", "program": "dft", "energy_above_hull_meV_per_atom": 58, "magnetic_order": "none"}, "notes_on_the_results": {"notes": ["The parameters are for atoms at rest. Velocities are for the γ ray of 77.3 keV. The splitting has the sign of eQVzz, for the ground level's tabulated quadrupole moment Q of +547 mb (Stone, IAEA, INDC(NDS)-0833, 2021). A site's number counts its element's sites in the structure's order.", "At Au1 the isomer shift comes out as +6.48 mm/s.", "At Au2 the isomer shift comes out as +6.58 mm/s.", "At Au3 the isomer shift comes out as +5.89 mm/s.", "By Löwdin's projections in the DFT code, Au1's d orbitals hold 9.72 electrons, and dxy + dx²−y² − (dxz + dyz)/2 − dz² is −0.01, with z along the axis of Vzz; Au2's d orbitals hold 9.71 electrons, and dxy + dx²−y² − (dxz + dyz)/2 − dz² is −0.01, with z along the axis of Vzz; Au3's d orbitals hold 9.65 electrons, and dxy + dx²−y² − (dxz + dyz)/2 − dz² is −0.05, with z along the axis of Vzz. These counts move charge from anions to cations, so they compare only between sites with like neighbours, and to about 0.03 electron. A positive imbalance makes Vzz more positive, but uneven p orbitals, which aren't counted, often outweigh it.", "The isomer shift is against a source in Pt, from the density at the nucleus by a straight line that is fitted to the measured shifts of 12 sites. It misses those by nearly a fifth of their range, so the shift isn't given as a value."]}, "run_times": {"this_property": ["r²SCAN single point with electric field gradients (8 atoms, 1,820 k-points): 3.3 min on 4 vCPUs (Intel Xeon).", "r²SCAN single point with electric field gradients on a coarser k-mesh as a check (8 atoms, 880 k-points): 56 s on 4 vCPUs (Intel Xeon).", "r²SCAN single point (8 atoms, 432 k-points): 43 s on 4 vCPUs (AMD EPYC).", "Together these used 20 vCPU-minutes."]}}